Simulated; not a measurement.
{"formula": "Cs2MgSn3Se8", "space_group": "P2_12_12_1", "property": "relaxed structure and ground state", "method": {"name": "PBE", "program": "VASP 6.6.1", "in_general": "The crystal is relaxed with density functional theory in VASP, a plane-wave PAW code, using PBE, a GGA functional, with spin. DFT starts from a learned potential's guess (PET-MAD or PET-OMat) where that lies near the starting structure, and from the starting structure too where the guess goes far. A few collinear magnetic orders are tried wherever a moment survives, and the relaxation keeps the starting symmetry unless such an order lowers it. All this is at 0 K, for perfectly ordered crystals, without zero-point energy, spin–orbit coupling, a Hubbard U or long-range dispersion forces. VASP gives the energies, forces and stresses, and our own optimiser moves the atoms and the cell, with the stress corrected for the finite cutoff."}, "structure": {"cell": {"a": 8.083, "b": 13.764, "c": 18.862}, "sites": [["Cs", "4a", 0.2391, 0.2048, 0.1566], ["Cs", "4a", 0.2456, 0.8661, 0.0554], ["Mg", "4a", 0.0191, 1.0019, 0.3486], ["Sn", "4a", 0.0079, 0.4784, 0.6497], ["Sn", "4a", 0.2287, 0.4414, 0.9833], ["Sn", "4a", 0.2364, 0.4511, 0.3178], ["Se", "4a", 0.007, 0.1006, 0.9568], ["Se", "4a", 0.0076, 0.1, 0.7436], ["Se", "4a", 0.0274, 0.8912, 0.2362], ["Se", "4a", 0.0318, 0.8849, 0.4577], ["Se", "4a", 0.2305, 0.6211, 0.1532], ["Se", "4a", 0.233, 0.6232, 0.9452], ["Se", "4a", 0.2438, 0.8696, 0.8521], ["Se", "4a", 0.2466, 0.6321, 0.3565]], "relaxed_in": "PBE", "starting_structure": "a measured one from the Crystallography Open Database", "before_relaxation": {"space_group": "P2_12_12_1", "cell": {"a": 7.905, "b": 12.766, "c": 18.474}, "sites": [["Cs", "4a", 0.2457, 0.1827, 0.1551], ["Cs", "4a", 0.2492, 0.8699, 0.0535], ["Mg", "4a", 0.0204, 0.9972, 0.3473], ["Sn", "4a", 0.0065, 0.482, 0.6519], ["Sn", "4a", 0.2327, 0.4298, 0.9848], ["Sn", "4a", 0.2371, 0.4483, 0.3198], ["Se", "4a", 0.0085, 0.1151, 0.9523], ["Se", "4a", 0.0126, 0.1069, 0.7389], ["Se", "4a", 0.027, 0.8819, 0.2333], ["Se", "4a", 0.0344, 0.8746, 0.458], ["Se", "4a", 0.2313, 0.6232, 0.1569], ["Se", "4a", 0.2395, 0.6228, 0.9497], ["Se", "4a", 0.2435, 0.8651, 0.8513], ["Se", "4a", 0.2442, 0.6418, 0.3559]]}}, "values": {"volume_Å3_per_atom": 37.47, "density_g_per_cm3": 4.05, "formation_energy_eV_per_atom": -0.76, "band_gap_eV": 1.34, "least_direct_gap_eV": 1.34, "magnetic_order": "none"}, "measured": ["Measured at an unlisted temperature: a = 7.905 Å, b = 12.766 Å and c = 18.474 Å (Morris et al., Chemistry of Materials, 2013; COD 4001811). The relaxed volume is 12.6% larger. In the measured cell, the relaxed fractional coordinates put every atom within 0.29 Å of its measured place. One Cs atom's nearest Cs in the measured crystal lies at 4.41 Å, and in the relaxed one those two lie 5.04 Å apart. Either the calculation or the measurement may be at fault, since published coordinates are often much less sure than the cell."], "notes_on_the_results": {"notes": ["Relaxed Cs₂MgSn₃Se₈: space group P2_12_12_1, 56 atoms in the primitive cell, 37.47 Å³ per atom, 4.05 g/cm³", "Neighbours: Cs1 has 9 Se at 3.83 to 4.45 Å [2 more Se at 4.88 to 4.95 Å]. Cs2 has 9 Se at 3.83 to 4.29 Å. Mg has 4 Se (1 at 2.60, 2 at 2.61 and 1 at 2.62 Å) [MgSe₄ tetrahedron, angles 98 to 115°]. Sn1, Sn2 and Sn3 have 4 Se at 2.50 to 2.62 Å [SnSe₄ tetrahedron, angles 97 to 118°]. Se1 and Se6 have 2 Sn at 2.58 to 2.62 Å (83 to 99° apart) and 3 Cs at 3.94 to 4.45 Å. Se2 and Se8 have 2 Sn at 2.58 to 2.62 Å (84 to 97° apart) and 2 Cs at 3.93 to 4.28 Å. Se3 and Se7 have 1 Sn at 2.50 to 2.53 Å, 1 Mg at 2.61 Å and 2 Cs at 3.83 to 3.91 Å. Se4 has 1 Sn at 2.51 Å, 1 Mg at 2.62 Å and 3 Cs (1 at 3.95, 1 at 4.29 and 1 at 4.36 Å). Se5 has 1 Sn at 2.52 Å, 1 Mg at 2.60 Å and 1 Cs at 3.85 Å. The shortest Sn–Sn distance is 3.47 Å and Mg–Sn 3.82 Å.", "Formation energy: −0.760 eV per atom, from bcc Cs (space group Im-3m), hcp Mg (space group P6_3/mmc), grey Sn (space group Fd-3m) and trigonal Se (space group P3_121).", "Magnetism: no moments survive from a start with parallel spins.", "Band gap (PBE): 1.34 eV, direct, at Γ."]}, "run_times": {"this_calculation": ["The learned potential PET-MAD, first guess at the structure, which DFT may not use (56 atoms): 27 s on 4 vCPUs (AMD EPYC).", "VASP, PBE single point (56 atoms, 4 k-points, spin-polarised, light settings): 16 min on 32 vCPUs (Intel Xeon).", "The learned potential PET-OMat, finite-difference Hessian to precondition DFT's relaxation, 3 runs (56 atoms): 19 to 22 s each on 4 vCPUs (AMD EPYC), summing to 61 s.", "VASP, PBE relaxation, 3 runs (56 atoms): from 24 min (4 k-points, 3 steps) to 45 min (4 k-points, 7 steps) on 32 vCPUs (AMD EPYC), summing to 1.9 h.", "VASP, PBE single point with band energies (56 atoms, 6 k-points, bands at 76 k-points): 2.4 h on 32 vCPUs (AMD EPYC).", "Together these used 145 vCPU-hours."]}}